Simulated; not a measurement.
{"formula": "Fe3B", "space_group": "Cmcm", "property": "magnetic moments under pressure", "method": {"name": "r²SCAN, from cells of slightly less and more volume with the shape and atoms relaxed, at 0 K", "program": "dft", "known_error": "In our tests of r²SCAN on three strongly magnetic metals, the net moment's fall with pressure was within 12% of the measured one in two of them, but three times too small in YFe₂, and in 29 crystals whose d ln m/d ln V was 1 or more, another meta-GGA found no magnetic order in half, and typically differed by a factor of two in the rest."}, "notes": ["The remaining notes are on the crystal's structure and ground state.", "r²SCAN puts the magnetic metals Cr, Fe and Co too low in energy beside many of their compounds, so one that has been made can seem unstable, most of all where that element is among its competing phases.", "r²SCAN can give a metal moments that are too large, or that the real one lacks, and can choose the wrong order."], "structure": {"cell": {"a": 2.93, "b": 8.169, "c": 6.637}, "sites": [["Fe", "4c", 0, 0.0528, 0.25], ["Fe", "8f", 0, 0.3553, 0.0571], ["B", "4c", 0, 0.7584, 0.25]], "relaxed_in": "r²SCAN", "starting_structure": "a calculated one from the Alexandria database"}, "values": {"log_moment_slope_with_log_volume": 0.67, "hydrostatic_bulk_modulus_GPa": 210}, "ground_state": {"method": "r²SCAN", "program": "dft", "energy_above_hull_meV_per_atom": 15, "magnetic_order": "ferromagnetic"}, "notes_on_the_results": {"notes": ["With 2% less and more volume (steps of 0.02 in ln V), and the shape and atoms relaxed, in the same magnetic order, the pressure changes by +4.39 and −4.00 GPa, which is a bulk modulus of 210 GPa. Each 1% of volume changes a by 0.39%, b by 0.39% and c by 0.23%.", "The integral of the spin density's size, which is 2.08 μB per atom, changes by −1.34% when squeezed and by +1.33% when stretched, so d ln m/d ln V is 0.67. The net moment changes by −0.080 and +0.079 μB per formula unit."]}, "run_times": {"this_property": ["r²SCAN relaxation in a fixed cell, 6 runs (8 atoms, 1,080 k-points, spin-polarised): from 16 s (2 steps) to 32 s (4 steps) on 16 vCPUs (AMD EPYC), summing to 2.2 min."]}}